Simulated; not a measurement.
{"formula": "Ca4PuZr3N8", "space_group": "R-3m", "property": "relaxed structure and formation energy", "method": {"name": "r²SCAN", "program": "dft", "known_error": "On compounds of Pa to Cm in our tests, with or without rVV10, it missed over 50 measured formation enthalpies by 0.07 to 0.08 eV per atom and 147 volumes by 2.2% on average."}, "notes": ["A learned potential took the relaxation's first steps, and DFT finished it. No distortion of lower symmetry was looked for, except any that an order of spins or orbitals brings, so the crystal may be unstable against one.", "The values with spin–orbit coupling rest on a further run, with no atom moved and the spins started along c. All the others leave it out. With Pa to Cm we haven't tested the coupling's effect on the formation energy against measurement, and it can differ much between functionals and between programs.", "The hull is built from a list of measured and predicted phases of these elements, in the same method. Most of those were relaxed by a learned potential and then loosely by DFT, which in a few left the potential's cell as it was.", "In our tests the cohesive energies of 22 transition metals missed by 0.4 eV per atom on average, and a compound carries its elements' errors in proportion.", "In our tests the cohesive energies of Th to Cm missed by up to 1 eV per atom.", "The density takes Pu's mass number as 244.", "A label such as Ca1 counts that element's sites, in the structure's order.", "Our list of phases has no other structure of this formula, so none was compared.", "A partly filled 5f shell has several states in r²SCAN, and a calculation can end in one that is up to 0.1 eV per atom above the lowest, with another gap and another ranking of the magnetic orders. In our tests, r²SCAN's volumes for metals with moments on plutonium ran from 6% too small to 10% too large.", "The moments on plutonium are the spins alone, without the orbital moment, which opposes the spin and is usually as large or larger. The real moments on plutonium, and their order, may be quite different, and in many such metals they vanish.", "Plutonium has no stable isotope, so this crystal is radioactive.", "r²SCAN can give a metal moments that are too large, or that the real one lacks, and can choose the wrong order."], "caution": "Some of these results are doubtful; see the notes after them.", "structure": {"cell": {"a": 6.716, "c": 16.837}, "sites": [["Ca", "3a", 0, 0, 0], ["Ca", "9e", 0.5, 0, 0], ["Pu", "3b", 0, 0, 0.5], ["Zr", "9d", 0.5, 0, 0.5], ["N", "6c", 0, 0, 0.2392], ["N", "18h", 0.1627, 0.8373, 0.095]], "relaxed_in": "r²SCAN", "before_relaxation": {"source": "a calculated one from the Alexandria database", "space_group": "R-3m", "cell": {"a": 6.732, "c": 16.918}, "sites": [["Ca", "3a", 0, 0, 0], ["Ca", "9e", 0.5, 0, 0], ["Pu", "3b", 0, 0, 0.5], ["Zr", "9d", 0.5, 0, 0.5], ["N", "6c", 0, 0, 0.2396], ["N", "18h", 0.1653, 0.8347, 0.0951]]}}, "values": {"formation_energy_eV_per_atom": -1.679, "energy_above_hull_meV_per_atom": 8, "cohesive_energy_eV_per_atom": 5.86, "band_gap_eV": 0.0, "states_at_fermi_level_per_eV_per_atom": 0.006, "unenhanced_sommerfeld_coefficient_mJ_per_K2_per_mol_of_atoms": 0.013, "density_g_per_cm3": 5.98, "volume_Å3_per_atom": 13.7, "magnetic_order": "ferromagnetic", "kind_of_order_is_decided_in_this_method": false, "net_moment_μB_per_formula_unit": 4.0, "formation_energy_with_spin_orbit_eV_per_atom": -1.688, "band_gap_with_spin_orbit_eV": 0.0, "states_at_fermi_level_with_spin_orbit_per_eV_per_atom": 0.011, "dimensions_of_bonding": 3, "is_polar": false, "nearest_neighbours_Å": {"Zr–N": 2.26, "Pu–N": 2.32, "Ca–N": 2.48}, "neighbours": {"Ca1": "6 N at 2.48 Å [CaN₆ octahedron, angles 83 to 97°]", "Ca2": "6 N (2 at 2.50 and 4 at 2.53 Å) [CaN₆ octahedron, angles 84 to 96°]", "Pu": "6 N at 2.32 Å and 6 Zr at 3.36 Å [PuN₆ octahedron, angles 85 to 95°]", "Zr": "6 N (4 at 2.26 and 2 at 2.29 Å), 2 Pu at 3.36 Å and 4 Zr at 3.36 Å [ZrN₆ octahedron, angles 85 to 95°]", "N1": "3 Zr at 2.29 Å and 3 Ca at 2.50 Å", "N2": "2 Zr at 2.26 Å, 1 Pu at 2.32 Å and 3 Ca (1 at 2.48 and 2 at 2.53 Å)"}, "shortest_distances_of_other_pairs_Å": {"Ca–Ca": 3.36, "Ca–Pu": 3.41, "Ca–Zr": 3.41}, "lowest_mixture_of_other_formulas": [{"formula": "CaZrN2", "space_group": "R-3m", "share_of_atoms": 0.75, "formation_energy_eV_per_atom": -1.767, "structure_is_from": "the Materials Project"}, {"formula": "CaPuN2", "space_group": "R-3m", "share_of_atoms": 0.25, "formation_energy_eV_per_atom": -1.448, "structure_is_from": "Alexandria"}], "energy_above_that_mixture_meV_per_atom": 8}, "notes_on_the_results": {"notes": ["The states at the Fermi level are averaged over about 0.1 eV. The mesh of k-points doesn't resolve so few, so they and the Sommerfeld coefficient are only rough.", "Through its 6 N, Ca1 shares edges with 6 Ca and 6 Zr, and corners with 6 Pu. Through its 6 N, Ca2 shares edges with 6 Ca, 2 Pu and 4 Zr, and corners with 6 Zr. Through its 6 N, Pu shares edges with 6 Ca and 6 Zr, and corners with 6 Ca. Through its 6 N, Zr shares edges with 6 Ca, 2 Pu and 4 Zr, and corners with 6 Ca.", "The formation energy is relative to fcc Ca, distorted δ-Pu (not its usual form, antiferromagnetic in r²SCAN, unlike the real metal), ω-Zr (lower in r²SCAN than its usual form) and N₂ molecules.", "The magnetic order is undecided, since an order that lay near or below parallel spins in rougher runs has no final run on this structure.", "A distortion to a lower symmetry shifts atoms by up to 0.01 Å, which is averaged out in the structure that is given.", "Any gap is under 0.05 eV, as the valence and conduction bands touch or nearly do. They are at most 0.01 eV apart. DFT can miss strong correlation in the 5f bands of plutonium, so the real states at the Fermi level may be quite different.", "With spin–orbit coupling any gap is at most 0.04 eV.", "Its bands, in r²SCAN, touch or overlap only slightly, and that functional can close a real gap."]}, "run_times": {"relaxation_and_ground_state": ["The learned potential PET-OMat, first guess at the structure, which DFT may not use (16 atoms): 7 s on 4 vCPUs (AMD EPYC).", "r²SCAN single point (16 atoms, 50 k-points, spin-polarised): 46 s on 4 vCPUs (Intel Xeon).", "r²SCAN single point, 9 runs (spin-polarised): from 26 s (16 atoms, 6×6×6 k-mesh, light settings) to 14 min (32 atoms, 500 k-points) on 16 vCPUs (Intel Xeon), summing to 30 min.", "r²SCAN relaxation, 4 runs (spin-polarised): from 2.8 min (32 atoms, 64 k-points, 7 steps) to 7.5 min (16 atoms, 1,024 k-points, 8 steps) on 16 vCPUs (Intel Xeon), summing to 19 min.", "r²SCAN single point with band energies, 2 runs (16 atoms, 10×10×10 k-mesh, spin-polarised): 4.5 min (bands at 5 k-points) and 6.6 min (bands at 282 k-points) on 16 vCPUs (Intel Xeon).", "r²SCAN single point with density of states (16 atoms, 100 k-points, 800-point k-mesh for the density of states, spin-polarised): 82 s on 16 vCPUs (Intel Xeon).", "r²SCAN+SOC single point with density of states (16 atoms, 100 k-points, 800-point k-mesh for the density of states): 11 min on 16 vCPUs (Intel Xeon).", "r²SCAN+SOC single point with band energies (16 atoms, 100 k-points, bands at 13 k-points): 4.1 min on 16 vCPUs (Intel Xeon).", "Together these used 21 vCPU-hours."]}}